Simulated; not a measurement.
{"formula": "CdF2", "space_group": "Fm-3m", "property": "relaxed structure and ground state", "method": {"name": "vdW-DF3-opt2", "program": "VASP 6.6.1", "in_general": "The crystal is relaxed with density functional theory in VASP, a plane-wave PAW code, using vdW-DF3-opt2, a nonlocal van der Waals functional, with spin. DFT starts from a learned potential's guess (PET-MAD or PET-OMat) where that lies near the starting structure, and from the starting structure too where the guess goes far. A few collinear magnetic orders are tried wherever a moment survives, and the relaxation keeps the starting symmetry unless such an order lowers it. All this is at 0 K, for perfectly ordered crystals, without zero-point energy, spin–orbit coupling or a Hubbard U. VASP gives the energies, forces and stresses, and our own optimiser moves the atoms and the cell, with the stress corrected for the finite cutoff."}, "values": {"volume_Å3_per_atom": 13.21, "density_g_per_cm3": 6.3, "formation_energy_eV_per_atom": -2.299, "band_gap_eV": 2.91, "least_direct_gap_eV": 3.41, "magnetic_order": "none"}, "structure": {"cell": {"a": 5.411}, "sites": [["Cd", "4a", 0, 0, 0], ["F", "8c", 0.25, 0.25, 0.25]], "relaxed_in": "vdW-DF3-opt2", "starting_structure": "a measured one from the Crystallography Open Database", "before_relaxation": {"space_group": "Fm-3m", "cell": {"a": 5.388}, "sites": [["Cd", "4a", 0, 0, 0], ["F", "8c", 0.25, 0.25, 0.25]]}}, "measured": ["Measured at an unlisted temperature: a = 5.388 Å (Wyckoff, Crystal Structures, volume 1, 1963; COD 9009006). The relaxed volume is 1.3% larger."], "notes_on_the_results": {"notes": ["Relaxed CdF₂: space group Fm-3m, 3 atoms in the primitive cell, 13.21 Å³ per atom, 6.30 g/cm³", "Neighbours: Cd has 8 F at 2.34 Å [CdF₈ cube]. F has 4 Cd at 2.34 Å. The shortest Cd–Cd distance is 3.83 Å.", "Formation energy: −2.299 eV per atom, from hcp Cd (space group P6_3/mmc) and F₂ molecules.", "Magnetism: no moments survive from a start with parallel spins.", "Band gap (vdW-DF3-opt2): 2.91 eV, indirect, from W to Γ. The least direct gap is 3.41 eV, at Γ."]}, "run_times": {"this_calculation": ["VASP, vdW-DF3-opt2 single point, 2 runs (3 atoms): 10 s (5×5×5 k-mesh, spin-polarised, light settings) and 12 s (8×8×8 k-mesh) on 16 vCPUs (AMD EPYC).", "The learned potential PET-OMat, finite-difference Hessian to precondition DFT's relaxation (3 atoms): 10 s on 4 vCPUs (AMD EPYC).", "VASP, vdW-DF3-opt2 relaxation (3 atoms, 5×5×5 k-mesh, 3 steps): 19 s on 16 vCPUs (AMD EPYC).", "VASP, vdW-DF3-opt2 single point with band energies (3 atoms, 6×6×6 k-mesh, bands at 83 k-points): 18 s on 16 vCPUs (AMD EPYC).", "Together these used 16 vCPU-minutes."]}}